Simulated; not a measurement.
{"fragment": "AlH(CH3)2I", "formula": "AlC2H7I", "face": "θ-CuAl₂(001)", "about": "Part of a network of reactions for the thermal atomic layer deposition of CuAl2 on itself. The slab was cut from the crystal at rev-vdW-DF2's lattice (a = 6.044, c = 4.870 Å), and is 7.1 Å thick, with its lowest 55% of atoms held and Al outermost. In rev-vdW-DF2 it had the lowest surface energy of 29 endings of 9 low-index faces that aren't polar, each in its smallest cell, at chemical potentials midway between those of the film's equilibria with its two neighbouring solids. In rev-vdW-DF2's tests of this slab with Cl, CO and an adatom, a finer k-mesh than the energies' moved an energy of adsorption by up to 0.07 eV (5.8%), a wider cell (where the site was the same) by 0.02 eV (1.8%), and more held layers by 0.10 eV (8.0%), where the percentages are of those energies' mean size. The film is taken to be this form of the crystal, though it may grow in another, or be amorphous.", "method": "Plane-wave PAW DFT. rev-vdW-DF2 made the structures and vibrations, from starts that learned potentials proposed, and r²SCAN+rVV10, optB88-vdW and RPBE are single points on those structures. optB88-vdW is close kin to rev-vdW-DF2, so their agreement shows little, and RPBE has no dispersion, so it binds large fragments too weakly. A star marks what is adsorbed. Each fragment is alone in its cell on a clean face, where a film that grows is crowded and rough. Energies are electronic, with no zero-point energy unless they say so. The slab is Al64Cu24, with its lowest 48 atoms held, in a cell of 1.46 nm² by 25 Å, with a dipole correction. Its k-mesh is 3×3 for structures and 3×3 for energies, which are extrapolated from a Gaussian smearing of 0.2 eV. Each energy had a search for lower electronic states. rev-vdW-DF2's also tested for a magnet, and the other methods have spin only where it found one. Free molecules and solids were relaxed in rev-vdW-DF2 too, in cells and meshes of their own, and each method has one cutoff for them and the slab. Atoms count as bonded within 1.22 times the sum of their covalent radii plus 0.1 Å, and hollows of different stacking aren't told apart. Wavenumbers are with the slab held still, so by the reduced mass the stretch of a bond to one of its atoms is too low, by up to about half where that atom is much the lighter.", "search": "The learned potential PET-MAD relaxed 112 starts, which were made by docking it at random sites. It then tried 64 changes to the lowest. Another learned potential relaxed 144 more starts. DFT relaxed 5 of the proposed structures.", "known_errors": ["Against 9 binding energies of H, O and small molecules on Ru, Rh and Ir, derived from measurements, the mean absolute error was 0.33 eV (29% of the mean size) in rev-vdW-DF2, 0.49 (43%) in r²SCAN+rVV10, 0.33 (29%) in optB88-vdW and 0.29 (25%) in RPBE. In rev-vdW-DF2, all of them were too strong. RPBE's error is mostly that of NH₃ and two alkanes, which it binds too weakly or not at all. In rev-vdW-DF2, 7 differences between them of over 0.2 eV (0.61 on average) were 25% off, and 100% had the right sign. So rev-vdW-DF2 missed our pass mark (0.2 eV and 25%, with differences under 50% off and 85% right in sign). Trends between faces are barely tested. No measured case had a halogen, a precursor or a large ligand, or was on Mo or a compound.", "In all 26 whole reactions that were checked against tabulated enthalpies (of metal halides, carbonyls and RuO₄), all four methods put the way from the gaseous precursor to the film too far uphill, by a mean 1.6 to 1.9 eV a molecule (47% to 57% of the mean size). Their spread doesn't show this error, and how it's shared among the steps is unknown.", "A random 75 early fragments were searched again, about three times as hard and from another seed. In rev-vdW-DF2 that found a state over 0.1 eV lower (3% of a mean formation energy) in 6 of them, by at most 0.8 eV. The larger ones among them had had about 50 to 65 starts on PET-MAD, where later ones have 112."], "first_starts_that_became_something_else_on_PET-MAD": {"AlH(CH3)2* + I*": 40, "AlH(CH3)I* + CH3*": 9, "Al(CH3)2I* + H*": 1}, "formation_energy_eV": {"reaction": "Al(solid) + 2 CH4(g) + HI(g) → AlH(CH3)2I* + H2(g)", "rev-vdW-DF2": -1.42, "r²SCAN+rVV10": -1.44, "optB88-vdW": -1.76, "RPBE": -0.55, "range": "1.21 eV, 94% of their mean size (0.34 eV without RPBE)", "signs": "agree"}, "in_rev-vdW-DF2": {"bonded": "H to 1 Al; I to 1 Al", "bonds_to_the_slab_Å": {"H10–Al(s)": [1.72], "I11–Al(s)": [2.82]}, "own_bonds_Å": {"Al1–C2": 1.96, "Al1–C6": 1.96, "Al1–H10": 1.71, "Al1–I11": 2.71}, "bader_charge_e": -0.84, "bader_charges_e": {"Al1": 2.22, "C2": -0.72, "C6": -0.71, "I11": -0.75}, "work_function_eV": {"clean": 4.06, "with_it": 4.21}, "largest_move_of_a_slab_atom_Å": 0.3, "wavenumbers_cm-1": "20 29 37 71 74 90 111 120 124 127 187 219 504 552 592 609 670 686 706 847 1178 1182 1393 1396 1401 1406 1723 2919 2929 2986 2995 2998 3008", "poses_and_their_eV_above_it_on_the_structures_mesh": [["H to 1 Al; I to 1 Al", 0.0], ["Al to 3 Al; C to 1 Al; H to 1 Al; I to 1 Al", 0.01]], "structure_Å": "Al1 0.00 0.00 3.36; C2 -0.12 -1.94 3.63; H3 -1.16 -2.29 3.47; H4 0.53 -2.51 2.95; H5 0.17 -2.22 4.66; C6 -0.83 1.36 4.50; H7 -0.44 1.32 5.53; H8 -0.65 2.38 4.12; H9 -1.92 1.21 4.56; H10 -0.50 0.41 1.78; I11 2.60 0.69 3.02; Al(s) -0.11 0.00 0.16; Al(s) 2.87 0.97 0.22"}, "run_times": ["a search for a fragment's poses with the learned potential PET-MAD (99 atoms): 625 s on 16 vCPUs (AMD EPYC).", "relaxations with a learned potential, and not DFT (99 atoms): 26 s on one shared H100.", "rev-vdW-DF2 relaxation of a slab, 6 runs (88 to 99 atoms): 45 to 515 s each on 16 vCPUs (AMD EPYC).", "rev-vdW-DF2 single point on a slab, with a search for lower electronic states, 3 runs (88 to 99 atoms): 29 to 417 s each on 16 vCPUs (AMD EPYC).", "r²SCAN+rVV10 single point on a slab, with a search for lower electronic states, 2 runs (88 to 99 atoms): 112 to 222 s each on 16 vCPUs (AMD EPYC).", "optB88-vdW single point on a slab, with a search for lower electronic states, 2 runs (88 to 99 atoms): 32 to 60 s each on 16 vCPUs (AMD EPYC).", "RPBE single point on a slab, with a search for lower electronic states, 2 runs (88 to 99 atoms): 34 to 64 s each on 16 vCPUs (AMD EPYC).", "rev-vdW-DF2 force constants of an adsorbate by finite differences in the DFT code, 2 runs (99 atoms): 923 to 1,189 s each on 16 vCPUs (AMD EPYC)."]}